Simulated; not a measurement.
{"formula": "VCr2PtN", "space_group": "P4/mmm", "property": "optical response and colour of a metal", "method": {"name": "r²SCAN", "program": "dft", "known_error": "In our tests on 21 metals, its reflectance near 633 nm missed the measured one by 4 percentage points in the median, but by 19 to 28 in copper, TiN and AuAl₂, and in an earlier test by 38 in VN."}, "notes": ["The spectrum is that of independent particles, without local fields or spin–orbit coupling. The free electrons' damping isn't calculated, but taken as 0.1 eV. The transitions between bands are smeared by 0.1 eV, and their lifetimes, which would smooth peaks and dips, are left out.", "A reflectance is a flat surface's at normal incidence, and the colour is that of its mirror reflection in daylight. They and ε are means over polarisations. The film is free-standing and has that mean ε, and the sunlight is AM1.5G. The sphere is far smaller than the wavelength, and a value for a range is a mean over photon energy.", "These are the figures of the magnetic order that is given, and can change much with that order. The plasma energy and colour can be far off if the moments are false.", "The lowest plasmon is taken as the first energy at which ε₁ rises through zero with an ε₂ under 2, or under 5 if that zero is sharp. The strongest peak of energy loss can lie far higher. Over 8 eV ε₁ often grazes zero, so the plasmon can be many eV wide, and another zero could have counted. Its energy hasn't been tested against measurement.", "The remaining notes are on the crystal's structure and ground state.", "r²SCAN can give a metal moments that are too large, or that the real one lacks, and can choose the wrong order.", "r²SCAN puts the magnetic metals Cr, Fe and Co too low in energy beside many of their compounds, so this crystal's energy above the hull may be too high."], "structure": {"cell": {"a": 3.918, "c": 3.924}, "sites": [["V", "1a", 0, 0, 0], ["Cr", "2e", 0, 0.5, 0.5], ["Pt", "1c", 0.5, 0.5, 0], ["N", "1b", 0, 0, 0.5]], "relaxed_in": "r²SCAN", "starting_structure": "a calculated one from the Open Quantum Materials Database"}, "values": {"unscreened_plasma_energy_of_free_electrons_eV": 4.18, "polarisation_of_plasmon_and_onset": "none, as they are those of the mean ε", "lowest_plasmon_eV": 11.84, "interband_onset_eV": null, "reflectance_percent": {"450 nm": 55, "550 nm": 54, "633 nm": 54, "650 nm": 55}, "permittivity_at_633_nm": {"ε1": 2.9, "ε2": 23}, "interband_ε2": {"0.5 eV": 46, "0.75 eV": 34, "1 eV": 30, "1.25 eV": 28, "1.5 eV": 27, "2 eV": 23, "3 eV": 16, "5 eV": 8.7}, "colour_CIELAB": {"L*": 79, "a*": -1, "b*": -1, "C*": 1}, "sunlight_absorbed_by_an_opaque_piece_percent": 42, "daylight_through_a_10_nm_film_percent": 19, "width_of_hyperbolic_range_eV": 0.0, "absorption_of_a_small_sphere_in_water_um2_per_um3": {"400 to 700 nm": 13, "700 to 1350 nm": 4.7}, "mean_interband_ε2_from_800_to_2500_nm": 31}, "ground_state": {"method": "r²SCAN", "program": "dft", "energy_above_hull_meV_per_atom": 81, "magnetic_order": "antiferromagnetic"}, "notes_on_the_results": {"notes": ["The mean ε₁ first rises through zero at 1.04 eV, but with an ε₂ of 30 that is too damped to count as a plasmon. The lowest zero that is sharp, or has little loss, is the plasmon at 11.84 eV.", "The mean ε₂ of the transitions between bands is already over 1 at 0.3 eV, the lowest energy that is looked at, so no onset is given. A clear window, in which it stays under 1 just above the plasmon, is looked for only where the plasmon lies under 5 eV.", "The absorption of a small sphere of it in water has no strong, clear peak between 0.5 and 5 eV, but rises to 57 μm² per μm³ by 5 eV. The sphere's plasmon needs ε₁ near −3.5 and a small ε₂.", "From 3.26 eV to 3.70 eV, ε₁ is negative for one polarisation and positive for another, and that is the widest of several such stretches. But to count as hyperbolic it has to be larger in size than ε₂ in both, and no such range is 0.05 eV wide. Within that stretch it comes nearest at 3.43 eV, where ε is −3.3 + 13i across c and 2.9 + 12i along c."]}, "run_times": {"this_property": ["r²SCAN single point with independent-particle optics (5 atoms, 1,458 k-points, 74 bands, k·p interpolation between the k-points, spin-polarised): 3.2 min on 4 vCPUs (Intel Xeon)."]}}